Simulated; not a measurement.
{"formula": "In3SbS6", "space_group": "P2_1/m", "property": "electronic permittivity and Born charges", "method": {"name": "HSE06 perturbation theory, with the ions held, on the structure from r²SCAN+rVV10", "program": "dft", "known_error": "In our tests of HSE06 on 19 crystals without moments, the electronic permittivity was typically 2% from the measured one, and at worst 35% too low."}, "notes": ["The indices and the reflectance, at normal incidence, hold well below the gap and above the vibrations, and the polarisability is by Clausius and Mossotti's relation. A single permittivity is a mean over directions, and the single index and the reflectance follow from the mean electronic permittivity. The principal indices are listed lowest first, and the birefringence is their spread.", "Tensors have x along a and y in the plane of a and b, and a Born tensor is that of the atom at its site's listed position, with a row for each direction of the field. An element's sites are numbered in the structure's order.", "The values leave out spin–orbit coupling.", "The remaining notes are on the crystal's structure and ground state.", "The gap in r²SCAN+rVV10 is typically 20 to 30% too narrow, by our tests."], "caution": "Some of these results are doubtful; see the notes after them.", "values": {"electronic_permittivity": 7.96, "refractive_index": 2.82, "principal_refractive_indices": [2.568, 2.849, 3.029], "birefringence": 0.461, "reflectance_below_the_gap": 0.227, "electronic_polarisability_Å3_per_formula_unit": 38.3, "electronic_permittivity_tensor": [[6.62, 0, 0.17], [0, 9.18, 0], [0.17, 0, 8.1]], "born_charges_e": [{"site": "In1", "mean": 3.59, "tensor": [[2.89, 0, 1.19], [0, 3.83, 0], [0.56, 0, 4.04]]}, {"site": "In2", "mean": 3.48, "tensor": [[2.59, 0, -0.33], [0, 4.26, 0], [0.27, 0, 3.61]]}, {"site": "In3", "mean": 3.53, "tensor": [[3.4, 0, -0.45], [0, 3.91, 0], [0.08, 0, 3.29]]}, {"site": "Sb", "mean": 4.93, "tensor": [[3.08, 0, 0.23], [0, 7.52, 0], [0, 0, 4.19]]}, {"site": "S1", "mean": -2.15, "tensor": [[-1.58, 0, -0.15], [0, -2.54, 0], [-0.4, 0, -2.34]]}, {"site": "S2", "mean": -2.24, "tensor": [[-1.93, 0, -0.5], [0, -2.51, 0], [-0.05, 0, -2.29]]}, {"site": "S3", "mean": -3.03, "tensor": [[-2.39, 0, -0.41], [0, -3.96, 0], [0.01, 0, -2.74]]}, {"site": "S4", "mean": -2.7, "tensor": [[-1.86, 0, 0.62], [0, -3.08, 0], [0.46, 0, -3.16]]}, {"site": "S5", "mean": -2.26, "tensor": [[-1.28, 0, 0.44], [0, -2.45, 0], [0.05, 0, -3.03]]}, {"site": "S6", "mean": -3.15, "tensor": [[-2.91, 0, -0.63], [0, -4.97, 0], [-0.98, 0, -1.57]]}]}, "structure": {"cell": {"a": 12.274, "b": 3.861, "c": 10.661, "beta": 114.55}, "sites": [["In", "2e", 0.0306, 0.25, 0.152], ["In", "2e", 0.3671, 0.25, 0.8963], ["In", "2e", 0.788, 0.25, 0.5088], ["Sb", "2e", 0.4086, 0.25, 0.3196], ["S", "2e", 0.0656, 0.25, 0.4003], ["S", "2e", 0.1086, 0.25, 0.9591], ["S", "2e", 0.4107, 0.25, 0.557], ["S", "2e", 0.5815, 0.25, 0.9187], ["S", "2e", 0.7469, 0.25, 0.2608], ["S", "2e", 0.7554, 0.25, 0.7298]], "relaxed_in": "r²SCAN+rVV10", "starting_structure": "a calculated one from the Alexandria database"}, "ground_state": {"method": "r²SCAN+rVV10", "program": "dft", "energy_above_hull_meV_per_atom": 32, "magnetic_order": "none"}, "notes_on_the_results": {"notes": ["Those differ slightly, which adds to the error of any difference between the runs, and can by itself fail a check.", "The field's k-mesh was a little too coarse. So HSE06's response is corrected by two thirds of the change that r²SCAN shows from that mesh to a converged one, since HSE06's electronic permittivity changed by about that share in our tests. Uncorrected, the mean electronic permittivity is 7.76.", "The structure's stability wasn't tested in HSE06. In r²SCAN+rVV10 a vibration at Γ is imaginary, at 21i cm⁻¹.", "The remaining notes are on the crystal's structure and ground state.", "The crystal's relaxation moved far from the starting structure.", "The crystal's strongest bonds, judged by their lengths, formed layers before its relaxation, and now form a three-dimensional network."]}, "run_times": {"this_property": ["HSE06 single point (20 atoms, 15 k-points): 42 s on 16 vCPUs (Intel Xeon).", "HSE06 DFPT permittivity and Born charges with their ground state (20 atoms, 15 k-points): 26 min on 32 vCPUs (Intel Xeon).", "r²SCAN DFPT permittivity and Born charges with their ground state (20 atoms, 15 k-points): 3.5 min on 16 vCPUs (Intel Xeon).", "r²SCAN DFPT permittivity and Born charges with their ground state (20 atoms, 40 k-points, further k-points of its own for the field's response): 2.0 min on 16 vCPUs (Intel Xeon).", "Together these used 15 vCPU-hours."]}}